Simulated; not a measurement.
{"formula": "SrBi3O4Cl3", "space_group": "I4mm", "property": "effective masses", "method": {"name": "r²SCAN+rVV10 without spin–orbit coupling or phonons, as the bare bands' conductivity masses, averaged over each edge's carriers at 300 K", "program": "The DFT code and BoltzTraP2 26.3.1"}, "notes": ["A carrier's mass is the harmonic mean over directions.", "The distance to the next band is the least at one k-point, among the states within 0.1 eV of the edge.", "Spin–orbit coupling on its heavy atoms can change the masses markedly.", "Values are capped at 50 mₑ. A heavier mass is only rough, and the interpolation's noise can make it far too light.", "Coordinates of k are in the reciprocal axes of the conventional cell.", "The remaining notes are on the crystal's structure and ground state.", "With spin–orbit coupling a gap in r²SCAN+rVV10 is usually too narrow, so it needn't be nearer the real one than the gap without."], "caution": "Some of these results are doubtful; see the notes after them.", "values": {"electron_mass_mₑ": 0.38, "electron_masses_by_direction_mₑ": {"in the ab plane": 0.27, "along c": 2.1}, "electron_density_of_states_mass_mₑ": 0.48, "effective_density_of_conduction_states_at_300_K_per_cm3": 8.4e+18, "conduction_bottom_at": "zone-boundary point k = (0, 0, 1)", "distance_to_the_next_conduction_band_eV": 0.89, "hole_mass_mₑ": 1.8, "hole_masses_by_direction_mₑ": {"in the ab plane": 1.2, "along c": "over 50"}, "hole_density_of_states_mass_mₑ": 2.4, "effective_density_of_valence_states_at_300_K_per_cm3": 9.4e+19, "valence_top_at": "zone-boundary point k = (0.5, 0.5, 0)", "distance_to_the_next_valence_band_eV": 0.72}, "structure": {"cell": {"a": 3.923, "c": 26.856}, "sites": [["Sr", "2a", 0, 0, 0], ["Bi", "2a", 0, 0, 0.2617], ["Bi", "2a", 0, 0, 0.4076], ["Bi", "2a", 0, 0, 0.6693], ["O", "4b", 0, 0.5, 0.2176], ["O", "4b", 0, 0.5, 0.4438], ["Cl", "2a", 0, 0, 0.1251], ["Cl", "2a", 0, 0, 0.5485], ["Cl", "2a", 0, 0, 0.8173]], "relaxed_in": "r²SCAN+rVV10", "starting_structure": "a calculated one from the Materials Project"}, "ground_state": {"method": "r²SCAN+rVV10", "program": "dft", "energy_above_hull_meV_per_atom": 23, "magnetic_order": "none"}, "notes_on_the_results": {"notes": ["Holes, whose edge lies at the zone-boundary point k = (0.5, 0.5, 0): 1.21 mₑ in the ab plane and over 100000 along c, with a harmonic mean of 1.82. Their density-of-states mass, with all bands and valleys, is 2.41 mₑ. At the edge's own wavevector, the next band lies 0.72 eV lower. Among the states within 0.1 eV of the edge, that vertical distance is no smaller.", "The gap of these bands, 0.84 eV, is well under HSE06's with spin–orbit coupling, 1.55, so a light band's mass is probably too light.", "The remaining notes are on the crystal's structure and ground state.", "At its size, the gap in r²SCAN+rVV10 is typically 20 to 40% too narrow, by our tests, and can be under half the real one."], "on_the_method": {"known_error": "These bands' gap is far from HSE06's, which our tests don't cover, and a light band's mass can then be off by a factor of two or more."}}, "run_times": {"this_property": ["r²SCAN+rVV10 single point with band energies (11 atoms, 128 k-points, bands at 35 k-points): 27 s on 4 vCPUs (Intel Xeon).", "r²SCAN+rVV10 single point with band energies, 5 runs (11 atoms, 128 k-points): from 20 s (bands at 151 k-points) to 36 s (bands at 320 k-points) on 16 vCPUs (Intel Xeon), summing to 2.1 min.", "BoltzTraP2, band interpolation and Boltzmann transport (11 atoms, 2 bands, 365 irreducible k-points): 10 s on 4 vCPUs (AMD EPYC).", "Together these used 36 vCPU-minutes."]}}